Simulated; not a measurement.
{"material": "amorphous La₅₃Hf₄₇ oxide", "family": "amorphous high-κ oxides", "design": {"base": "Hf", "second": "La", "second_percent": 53, "third": null, "third_percent": 0, "fourth": null, "fourth_percent": 0, "nitrogen": 0}, "nominal_atomic_percent": {"Hf": 17.18, "La": 19.38, "O": 63.44}, "method": "One cell of this glass, which learned potentials quenched from the melt and DFT then relaxed. One cell's values scatter about the glass's. Springs kept the hot anions from pairing. So fast a quench leaves more disorder than a real glass has, and the composition may really crystallise or unmix. VASP then calculated the cells in r²SCAN+rVV10 at one k-point, without spin. A cell counts as relaxed if no force is over 0.15 eV/Å. A learned potential proposes how the ions follow a strain or a field, and directions in which it slides are pinned. That can leave one cell's modulus a fifth too high. The moduli are Voigt's averages, an upper bound. Neighbours are counted within 1.32 times the cation's usual distance to its three nearest anions, and their means are over the cations. The mean bond length averages each kind of bond's median. The formation energy is from the elements' crystals and molecules, whose runs had their own cutoff and k-meshes, with no correction. The electrons' responses are plain r²SCAN's. The spectrum is of independent electrons on a finer mesh, with the empty bands raised by HSE06's shift. Tauc's line is fitted where α is 30,000 to 200,000 per cm, and no gap is given where it ends well below the cells' lowest transitions. The index is at 633 nm, from ε∞ in a finite field, with that spectrum's dispersion.", "check_against_measurements": {"summary": "Against measurements on dense films and bulk glasses of oxides and oxynitrides, this method's mean error, and its root-mean-square error in a change, were: density 1% low and 5% (45 cases); Young's modulus 18% low and 21% (29 cases); index 1% high and 3% (34 cases); dielectric constant κ 3% low and 37% (76 cases); Tauc gap 13% low and 23% (31 cases, and 1 with no value). Over amorphous materials of all sorts, they were 1% high and 2% for 50 bond lengths, and 1% high and 13% for 53 coordination numbers. No formation energy or thermal conductivity was compared.", "properties": {"density": {"bar": "met", "least_change_taken_as_resolved": "12%"}, "Young's modulus": {"bar": "missed, with an error in a change of 21% (23% among films), against a bar of 11% and 64% for predicting no change", "least_change_taken_as_resolved": "26%"}, "refractive index": {"bar": "missed, with an error in a change of 4.1% among films, against a bar of 3.5% and 19% for predicting no change", "least_change_taken_as_resolved": "7%"}, "dielectric constant κ": {"bar": "missed, with an error in a change of 37% (45% among films), against a bar of 15% and 90% for predicting no change", "least_change_taken_as_resolved": "57%"}, "Tauc gap": {"bar": "missed, with an error in a change of 23%, against a bar of 9% and 39% for predicting no change", "least_change_taken_as_resolved": "26%"}, "mean bond length": {"bar": "missed, with an error in a change of 2.7% among films, against a bar of 2% and 22% for predicting no change", "least_change_taken_as_resolved": "4%"}, "mean coordination number": {"bar": "missed, with an error in a change of 13% (15% among films), against a bar of 10% and 69% for predicting no change", "least_change_taken_as_resolved": "17%"}}}, "known_limit": "In the comparison with measurements, five of nine films with much La or Zr had a calculated κ of 1.6 to 1.8 times the measured one, though two of LaLuO₃ had a third too little. So a rise in κ that comes from adding either may not be real.", "atoms_in_the_cell": {"Hf": 17, "La": 20, "O": 64}, "density_g_per_cm3": 7.77, "youngs_modulus_gpa": 109.462, "mean_coordination": 6.757, "mean_bond_length_angstrom": 2.349, "formation_energy_ev_per_atom": -3.762, "bulk_modulus_gpa": 98.619, "shear_modulus_gpa": 41.62, "failures": [], "structure_from_the_learned_potential": {"cubic_cell_side_angstrom": 11.467, "positions_angstrom": {"Hf": [[2.42, 6.27, 5.015], [10.587, 1.248, 7.268], [1.41, 3.316, 10.233], [4.251, 8.494, 3.2], [0.906, 8.912, 10.173], [9.418, 9.499, 5.583], [3.962, 8.567, 7.536], [5.88, 5.96, 9.165], [6.444, 6.455, 0.638], [7.882, 3.949, 2.963], [1.701, 3.018, 5.051], [11.446, 0.492, 10.129], [8.931, 2.499, 0.303], [7.343, 0.754, 9.149], [9.608, 10.584, 0.831], [4.583, 5.09, 3.355], [6.47, 10.479, 5.928]], "La": [[5.19, 2.931, 11.336], [6.829, 0.656, 2.698], [0.395, 6.275, 7.912], [7.733, 8.42, 2.777], [3.678, 4.116, 7.618], [5.877, 9.623, 11.04], [2.998, 5.978, 11.215], [6.911, 2.63, 5.889], [3.679, 0.335, 4.414], [0.569, 8.53, 2.574], [8.621, 4.217, 8.732], [10.576, 1.099, 3.743], [10.044, 6.098, 0.49], [10.227, 5.651, 4.798], [1.067, 9.517, 6.338], [0.817, 3.906, 2.024], [6.537, 6.492, 5.946], [2.228, 0.33, 1.324], [8.91, 8.603, 8.957], [3.805, 0.349, 8.56]], "O": [[1.741, 4.706, 6.252], [6.158, 0.517, 7.498], [0.645, 1.846, 0.098], [8.647, 1.914, 7.74], [4.567, 4.541, 9.811], [7.564, 6.71, 8.296], [4.431, 6.632, 7.897], [9.652, 3.711, 1.89], [1.718, 10.874, 10.454], [9.23, 0.914, 1.792], [9.508, 0.788, 10.713], [5.64, 6.868, 3.718], [11.399, 11.179, 8.199], [1.666, 8.052, 0.253], [11.157, 9.705, 4.46], [5.883, 3.652, 3.603], [5.103, 7.16, 10.619], [1.852, 8.393, 8.419], [11.227, 6.185, 2.528], [0.692, 4.987, 0.013], [7.016, 5.169, 10.717], [4.421, 9.643, 9.155], [3.288, 10.507, 6.685], [7.856, 5.871, 2.035], [10.118, 5.083, 7.17], [11.341, 3.588, 4.185], [7.982, 4.786, 4.859], [2.621, 4.384, 3.648], [1.678, 1.603, 3.386], [6.282, 4.402, 7.559], [5.913, 0.802, 4.918], [7.586, 10.345, 1.343], [0.61, 7.036, 5.46], [5.409, 8.359, 1.587], [9.69, 4.055, 10.71], [10.651, 9.985, 10.576], [2.88, 2.353, 9.224], [10.486, 8.619, 7.115], [8.078, 9.925, 7.045], [7.175, 2.755, 1.368], [4.466, 0.775, 2.09], [8.691, 7.7, 4.867], [5.548, 0.691, 10.211], [0.525, 1.698, 5.997], [5.234, 9.853, 4.251], [4.3, 5.409, 5.423], [2.73, 9.848, 2.874], [7.861, 10.292, 4.379], [9.821, 8.708, 1.683], [7.69, 10.398, 9.817], [11.433, 2.242, 8.994], [5.723, 8.733, 6.619], [8.294, 2.208, 4.034], [10.942, 7.405, 9.846], [3.062, 8.04, 5.689], [2.914, 6.913, 3.134], [9.859, 0.14, 5.767], [1.928, 4.979, 9.135], [7.695, 7.847, 11.377], [7.501, 2.477, 10.206], [11.461, 10.883, 1.718], [3.391, 2.27, 5.925], [4.824, 5.266, 1.32], [2.81, 3.485, 0.308]]}}, "structure_relaxed_by_dft": {"cubic_cell_side_angstrom": 11.347, "positions_angstrom": {"Hf": [[2.377, 6.183, 4.895], [10.516, 1.293, 7.131], [1.343, 3.299, 10.15], [4.161, 8.374, 3.277], [0.924, 8.876, 10.027], [9.324, 9.408, 5.572], [3.94, 8.495, 7.41], [5.783, 5.871, 9.111], [6.372, 6.398, 0.679], [7.834, 3.881, 2.941], [1.67, 2.937, 5.033], [11.248, 0.515, 9.986], [8.937, 2.482, 0.267], [7.338, 0.741, 9.1], [9.458, 10.403, 0.775], [4.536, 4.966, 3.324], [6.419, 10.402, 5.88]], "La": [[5.161, 2.877, 11.276], [6.778, 0.658, 2.663], [0.412, 6.275, 7.803], [7.585, 8.339, 2.821], [3.605, 4.085, 7.557], [5.727, 9.572, 10.977], [2.948, 6.009, 11.181], [6.86, 2.589, 5.862], [3.64, 0.32, 4.333], [0.597, 8.486, 2.549], [8.538, 4.21, 8.635], [10.487, 0.937, 3.679], [9.929, 6.103, 0.538], [10.108, 5.607, 4.763], [1.072, 9.561, 6.237], [0.738, 3.806, 2.051], [6.454, 6.388, 5.916], [2.229, 0.529, 1.199], [8.797, 8.479, 8.898], [3.802, 0.417, 8.412]], "O": [[1.668, 4.668, 6.181], [6.13, 0.537, 7.427], [0.266, 1.938, 0.112], [8.569, 1.936, 7.646], [4.424, 4.522, 9.795], [7.485, 6.599, 8.235], [4.356, 6.566, 7.805], [9.604, 3.689, 1.879], [1.68, 10.861, 10.298], [9.131, 0.867, 1.697], [9.278, 0.745, 10.46], [5.598, 6.73, 3.666], [11.228, 11.074, 8.074], [1.724, 8.074, 0.242], [11.02, 9.729, 4.388], [5.831, 3.53, 3.537], [5.061, 7.138, 10.521], [1.854, 8.362, 8.261], [11.133, 6.126, 2.577], [0.829, 4.963, 0.113], [6.9, 5.077, 10.643], [4.34, 9.562, 9.036], [3.336, 10.408, 6.526], [7.806, 5.817, 2.055], [10.024, 5.065, 7.083], [11.157, 3.453, 4.286], [7.884, 4.708, 4.853], [2.569, 4.297, 3.629], [1.684, 1.618, 3.299], [6.158, 4.318, 7.536], [5.835, 0.805, 4.854], [7.462, 10.2, 1.337], [0.655, 7.089, 5.365], [5.308, 8.215, 1.6], [9.679, 4.077, 10.576], [10.518, 9.872, 10.41], [2.779, 2.342, 9.083], [10.424, 8.543, 7.066], [8.015, 9.865, 7.034], [7.164, 2.738, 1.341], [4.461, 0.757, 1.921], [8.578, 7.612, 4.882], [5.509, 0.693, 10.112], [0.69, 1.379, 5.87], [5.275, 9.747, 4.168], [4.246, 5.318, 5.367], [2.701, 9.776, 2.953], [7.825, 10.216, 4.335], [9.708, 8.58, 1.684], [7.581, 10.233, 9.79], [11.313, 2.266, 8.845], [5.729, 8.635, 6.558], [8.262, 2.157, 3.983], [10.883, 7.33, 9.785], [3.2, 7.959, 5.422], [2.852, 6.779, 2.992], [9.688, 0.172, 5.728], [1.857, 4.965, 9.079], [7.695, 7.702, 11.265], [7.451, 2.49, 10.107], [11.34, 10.753, 1.61], [3.381, 2.245, 5.917], [4.745, 5.145, 1.29], [2.676, 2.986, 0.388]]}}, "run_times": ["melt and quench on the learned potential PET-MAD-S 1.6 (with VASP's single points, to correct its pressure), 6 runs (96 to 104 atoms): 5,594 to 16,414 s each on 4 vCPUs (AMD EPYC, Intel Xeon).", "r²SCAN+rVV10 relaxation in VASP, 6 runs (96 to 104 atoms): 722 to 2,689 s each on 16 vCPUs (AMD EPYC).", "r²SCAN response to a field in VASP, 4 runs (101 to 104 atoms): 2,859 to 4,791 s each on 16 vCPUs (AMD EPYC, Intel Xeon).", "r²SCAN response to a field in VASP (again, by damped steps, as the Born charges had missed their sum rule) (101 atoms): 3,139 s on 16 vCPUs (AMD EPYC).", "r²SCAN+rVV10 force constants in VASP, 4 runs (101 to 104 atoms): 1,064 to 2,738 s each on 16 vCPUs (AMD EPYC, Intel Xeon).", "r²SCAN+rVV10 elastic constants in VASP, 6 runs (96 to 104 atoms): 2,030 to 4,405 s each on 16 vCPUs (AMD EPYC, Intel Xeon).", "HSE06 levels in VASP, 4 runs (101 to 104 atoms): 314 to 857 s each on 16 vCPUs (AMD EPYC).", "r²SCAN optical spectrum in VASP, 4 runs (101 to 104 atoms): 1,034 to 2,179 s each on 16 vCPUs (AMD EPYC)."]}